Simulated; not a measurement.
{"formula": "Hf6RuN", "space_group": "P-1", "property": "orbital make-up of the electronic states", "method": {"name": "r²SCAN, with Löwdin's projections of the states", "program": "our DFT code", "known_error": "In our tests on 61 crystals, our DFT code and VASP agreed within 0.05 eV on a centre and 1 point on a share nine times in ten, but another choice of orbitals often changes a share by 10 to 60% of itself, and typically moves a centre by 0.1 eV, or by 0.3 for an early metal's d and 0.7 for a metal's p."}, "notes": ["Our DFT code projects the states on free atoms' orbitals, made orthogonal by Löwdin's method, and our own script averages over energy, so counts and shares are approximate.", "A shell's centre is the mean energy of the middle 80% of its filled states, over all its element's atoms, and its marks are the means around their 10% and 90% points. Its count includes its share of the bonds, so a formally empty shell has one too.", "What a shell has below the lowest energy that is counted, as in the 2s bands of N, O and F, is left out, so its count can be short.", "Energies are from the Fermi level, and states are counted down to −12 eV. A shell may have gaps between its marks, so its centre is a mean and needn't be a level. Weight in a distant band can pull a mark far out, and the centre too.", "Densities of states are of both spins, and are converged to about 5%, except beside narrow peaks and in dips. Those at the Fermi level are averaged over about 0.1 eV, so beside a steep edge they take in its tail.", "The rest of the states lies in shells that aren't named, such as most elements' outer s, or in no orbital, as between the atoms. Most metals' empty p shells aren't projected on, so their neighbours' counts and shares take in part of that weight.", "These states are calculated without spin–orbit coupling, which would split Hf 5d."], "structure": {"cell": {"a": 5.004, "b": 5.671, "c": 5.788, "alpha": 97.03, "beta": 113.79, "gamma": 91.38}, "sites": [["Hf", "2i", 0.1102, 0.6366, 0.2394], ["Hf", "2i", 0.2598, 0.1712, 0.5159], ["Hf", "2i", 0.4379, 0.7106, 0.8418], ["Ru", "1a", 0, 0, 0], ["N", "1h", 0.5, 0.5, 0.5]], "relaxed_in": "r²SCAN", "starting_structure": "a calculated one from the Alexandria database"}, "values": {"filled_shells": {"Hf 5d": {"electrons_per_atom": 2.9, "centre_eV": -1.97, "lower_mark_eV": -4.8, "upper_mark_eV": -0.5}, "Ru 4d": {"electrons_per_atom": 7.3, "centre_eV": -2.67, "lower_mark_eV": -3.5, "upper_mark_eV": -1.5}, "N 2p": {"electrons_per_atom": 4.1, "centre_eV": -5.18, "lower_mark_eV": -6.2, "upper_mark_eV": -2.4}}, "states_at_the_fermi_level_per_eV_per_atom": 0.45, "mean_states_per_eV_per_atom_in_ranges_from_the_fermi_level": {"−1.5 to 0 eV": 0.8, "−0.3 to 0 eV": 0.49, "0 to 0.3 eV": 0.45, "0 to 1.5 eV": 0.73}, "shares_at_the_fermi_level_percent": {"Hf 5d": 78, "Ru 4d": 5, "N 2p": 1, "the rest": 15}, "states_at_the_fermi_level_per_eV_per_atom_of_its_element": {"Hf 5d": 0.47, "Ru 4d": 0.19, "N 2p": 0.051}}, "ground_state": {"method": "r²SCAN", "program": "our DFT code", "energy_above_hull_meV_per_atom": 94, "magnetic_order": "none"}, "notes_on_the_results": {"notes": ["Within 1.5 eV of the Fermi level the density of states, per eV and atom and averaged over about 0.1 eV, is highest (1.09) at −1.45 eV. Within 1.5 eV of the Fermi level it is lowest (0.44) at +0.10 eV."]}, "run_times": {"this_property": ["Our DFT code, r²SCAN single point with density of states (8 atoms, 392 k-points, 2,340-point k-mesh for the density of states): 2.0 min on 16 vCPUs (Intel Xeon)."]}}